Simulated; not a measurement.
{"formula": "C6H18FeHgN4S5Sb2", "space_group": "P-1", "property": "orbital make-up of the electronic states", "method": {"name": "r²SCAN+rVV10, with Löwdin's projections of the states", "program": "our DFT code", "known_error": "In our tests on 61 crystals, our DFT code and VASP agreed within 0.05 eV on a centre and 1 point on a share nine times in ten, but another choice of orbitals often changes a share by 10 to 60% of itself, and typically moves a centre by 0.1 eV, or by 0.3 for an early metal's d and 0.7 for a metal's p."}, "notes": ["Our DFT code projects the states on free atoms' orbitals, made orthogonal by Löwdin's method, and our own script averages over energy, so counts and shares are approximate.", "A shell's centre is the mean energy of the middle 80% of its filled states, over all its element's atoms, and its marks are the means around their 10% and 90% points. Its count includes its share of the bonds, so a formally empty shell has one too.", "Energies are from the valence-band top, and states are counted down to −12 eV, or −17 for Hg 5d and Sb 5s. A shell may have gaps between its marks, so its centre is a mean and needn't be a level. Weight in a distant band can pull a mark far out, and the centre too.", "The shares of the highest filled and the lowest empty state are means over any states that are degenerate with them. Those within 0.3 eV can differ, since a flatter band nearby can outweigh that state.", "The rest of the states lies in shells that aren't named, such as most elements' outer s, or in no orbital, as between the atoms. Most metals' empty p shells aren't projected on, so their neighbours' counts and shares take in part of that weight.", "These states are calculated without spin–orbit coupling, which would split Hg 5d and Sb 5p.", "The remaining notes are on the crystal's structure and ground state.", "Without a U, the gap in r²SCAN+rVV10 of a compound with moments on an open d shell can be several times too narrow.", "r²SCAN+rVV10 can choose the wrong magnetic order, or give one to a crystal that really has none."], "caution": "Some of these results are doubtful; see the notes after them.", "values": {"filled_shells": {"N 2p": {"electrons_per_atom": 3.7, "centre_eV": -6.9, "lower_mark_eV": -9.9, "upper_mark_eV": -3.0}, "H 1s": {"electrons_per_atom": 0.6, "centre_eV": -7.13, "lower_mark_eV": -10.2, "upper_mark_eV": -4.4}, "Hg 5d": {"electrons_per_atom": 9.9, "centre_eV": -7.31, "lower_mark_eV": -7.7, "upper_mark_eV": -6.1}, "Fe 3d": {"electrons_per_atom": 6.3, "centre_eV": -2.96, "lower_mark_eV": -5.3, "upper_mark_eV": -0.2}, "Sb 5s": {"electrons_per_atom": 1.8, "centre_eV": -9.24, "lower_mark_eV": -14.5, "upper_mark_eV": -2.4}, "Sb 5p": {"electrons_per_atom": 2.1, "centre_eV": -3.97, "lower_mark_eV": -5.8, "upper_mark_eV": -1.8}, "C 2p": {"electrons_per_atom": 2.8, "centre_eV": -7.11, "lower_mark_eV": -9.8, "upper_mark_eV": -4.8}, "S 3p": {"electrons_per_atom": 4.8, "centre_eV": -3.04, "lower_mark_eV": -6.1, "upper_mark_eV": -1.5}}, "shares_within_0.3_eV_of_the_valence_band_top_percent": {"Fe 3d": 90, "Sb 5p": 4, "S 3p": 3, "H 1s": 1, "C 2p": 1, "the rest": 2}, "shares_within_0.3_eV_of_the_conduction_band_bottom_percent": {"Fe 3d": 74, "Sb 5p": 9, "S 3p": 6, "H 1s": 1, "C 2p": 1, "N 2p": 1, "the rest": 8}, "shares_of_the_highest_filled_state_percent": {"Fe 3d": 90, "Sb 5p": 3, "S 3p": 2, "H 1s": 1, "C 2p": 1, "the rest": 2}, "shares_of_the_lowest_empty_state_percent": {"Fe 3d": 82, "Sb 5p": 5, "S 3p": 4, "H 1s": 1, "C 2p": 1, "N 2p": 1, "the rest": 6}}, "structure": {"cell": {"a": 7.328, "b": 10.441, "c": 12.285, "alpha": 68.87, "beta": 78.32, "gamma": 86.24}, "sites": [["N", "2i", 0.0013, 0.2702, 0.2858], ["N", "2i", 0.1482, 0.9508, 0.2597], ["N", "2i", 0.2162, 0.2133, 0.0875], ["N", "2i", 0.4865, 0.2185, 0.2162], ["H", "2i", -0.0089, 0.1076, 0.0769], ["H", "2i", 0.0066, 0.9353, 0.2845], ["H", "2i", 0.0411, 0.3595, -0.0136], ["H", "2i", 0.0475, 0.3587, 0.29], ["H", "2i", 0.1036, 0.768, 0.6423], ["H", "2i", 0.1625, 0.6081, 0.8388], ["H", "2i", 0.1491, 0.7851, 0.8172], ["H", "2i", 0.1471, 0.8838, 0.1145], ["H", "2i", 0.1713, 0.4206, 0.0648], ["H", "2i", 0.1877, 0.1207, 0.9629], ["H", "2i", 0.2064, 0.8652, 0.3118], ["H", "2i", 0.3572, 0.956, 0.1155], ["H", "2i", 0.3484, 0.6652, 0.9533], ["H", "2i", 0.4142, 0.3231, 0.9325], ["H", "2i", 0.4253, 0.8631, 0.7776], ["H", "2i", 0.4431, 0.4104, 0.0945], ["H", "2i", 0.4822, 0.1588, 0.0198], ["H", "2i", 0.4753, 0.7304, 0.7348], ["Hg", "2i", 0.1705, 0.3391, 0.7232], ["Fe", "2i", 0.216, 0.1288, 0.2897], ["Sb", "2i", 0.2941, 0.5749, 0.3708], ["Sb", "2i", 0.4301, 0.1761, 0.5304], ["C", "2i", 0.0691, 0.6963, 0.8255], ["C", "2i", 0.0925, 0.3326, 0.07], ["C", "2i", 0.1435, 0.1046, 0.0578], ["C", "2i", 0.2055, 0.9655, 0.1333], ["C", "2i", 0.4089, 0.252, 0.0243], ["C", "2i", 0.494, 0.6866, 0.9081], ["S", "2i", 0.1519, 0.6031, 0.1991], ["S", "2i", 0.1478, 0.35, 0.4972], ["S", "2i", 0.2546, 0.0153, 0.4868], ["S", "2i", 0.3242, 0.1009, 0.7461], ["S", "2i", 0.413, 0.5144, 0.7005]], "relaxed_in": "r²SCAN+rVV10", "starting_structure": "a measured one from the Crystallography Open Database"}, "ground_state": {"method": "r²SCAN+rVV10", "program": "our DFT code", "energy_above_hull_meV_per_atom": 98, "magnetic_order": "antiferromagnetic"}, "notes_on_the_results": {"notes": ["What a shell has below the lowest energy that is counted, as in the 2s bands of N, O and F, is left out, so its count can be short. That limit may run through a band here, so the marks and centres of H 1s may depend on it."]}, "run_times": {"this_property": ["Our DFT code, r²SCAN+rVV10 single point with density of states (74 atoms, 36 k-points, 240-point k-mesh for the density of states, spin-polarised): 21 min on 16 vCPUs (AMD EPYC)."]}}